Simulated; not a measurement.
{"formula": "LiAlMo2O8", "space_group": "P-1", "property": "Seebeck coefficient against doping and temperature", "of": {"carriers": "holes"}, "method": {"name": "Boltzmann equation at a constant relaxation time, on HSE06's bands with spin–orbit coupling, as our own script fitted them to its levels and r²SCAN's", "program": "The DFT code and BoltzTraP2 26.3.1", "known_error": "In our only tests with gaps over 1 eV in r²SCAN, on three oxides and TiCoSb, whose gaps reach 2.2 eV, it fell short of all 14 measured coefficients, typically by a third."}, "notes": ["BoltzTraP2 interpolated the bands from 110 k-points that symmetry leaves distinct, and misses further points near the edges by about 4 meV.", "Each mass is that of one parabolic band with as many holes and the same conductivity or Seebeck coefficient.", "The values without an axis are for grains of all orientations side by side. In so low a symmetry the axes are the conductivity's principal ones, which are found anew at each doping and temperature.", "While one sign of carrier conducts, the coefficient depends on how the relaxation time changes with energy, and not on its length. The second set of values has scattering in proportion to the density of states, which in doped crystals missed measurements by more, nearly always falling short, and sometimes had the wrong sign.", "Doping only moves the Fermi level in the static crystal's bands, which is crude at 10²¹ per cm³. Phonon drag and polarons are left out, and whether the crystal can be so doped or so heated isn't calculated.", "The remaining notes are on the crystal's structure and ground state.", "In a wide-gap oxide of Ti, V, Nb, Ta, Mo or W, the gap in r²SCAN is typically 0 to 15% below the measured edge of absorption, by our tests."], "caution": "Some of these results are doubtful; see the notes after them.", "structure": {"cell": {"a": 6.626, "b": 7.024, "c": 7.184, "alpha": 90.93, "beta": 110.7, "gamma": 105.29}, "sites": [["Li", "2i", 0.2311, 0.0535, 0.2438], ["Al", "2i", 0.4089, 0.5995, 0.8243], ["Mo", "2i", 0.1776, 0.5322, 0.2855], ["Mo", "2i", 0.3328, 0.0771, 0.7893], ["O", "2i", 0.0912, 0.9854, 0.8361], ["O", "2i", 0.1202, 0.5536, 0.8433], ["O", "2i", 0.2514, 0.5396, 0.5477], ["O", "2i", 0.2498, 0.0762, 0.5356], ["O", "2i", 0.281, 0.774, 0.24], ["O", "2i", 0.3136, 0.3681, 0.2207], ["O", "2i", 0.4241, 0.3467, 0.8905], ["O", "2i", 0.4752, 0.8762, 0.8458]], "relaxed_in": "r²SCAN", "starting_structure": "a measured one from the Crystallography Open Database"}, "values": {"net_doping_per_cm3": [1e+18, 1e+19, 1e+20, 1e+21], "seebeck_coefficient_microvolt_per_K": {"300 K": [788, 589, 391, 197], "600 K": [851, 653, 455, 257], "900 K": [882, 683, 485, 286]}, "seebeck_coefficient_with_scattering_by_density_of_states_microvolt_per_K": {"300 K": [747, 549, 353, 172], "600 K": [838, 640, 442, 247], "900 K": [878, 680, 481, 284]}, "seebeck_coefficient_by_axis_microvolt_per_K": {"best conducting": {"300 K": [766, 568, 369, 172], "600 K": [847, 649, 452, 260], "900 K": [887, 689, 490, 292]}, "second": {"300 K": [805, 607, 409, 217], "600 K": [845, 647, 448, 242], "900 K": [864, 665, 467, 268]}, "third": {"300 K": [819, 621, 423, 226], "600 K": [869, 671, 473, 274], "900 K": [897, 698, 500, 301]}}, "conductivity_over_relaxation_time_1e18_per_ohm_m_s": {"300 K": [0.0026, 0.026, 0.26, 2.4], "600 K": [0.0018, 0.018, 0.18, 1.7], "900 K": [0.0015, 0.015, 0.15, 1.4]}, "conductivity_over_relaxation_time_by_axis_1e18_per_ohm_m_s": {"best conducting": {"300 K": [0.0041, 0.041, 0.4, 3.5], "600 K": [0.0024, 0.024, 0.24, 2.3], "900 K": [0.002, 0.02, 0.2, 1.9]}, "second": {"300 K": [0.0025, 0.025, 0.24, 2.3], "600 K": [0.0019, 0.019, 0.19, 1.8], "900 K": [0.0014, 0.014, 0.14, 1.3]}, "third": {"300 K": [0.0014, 0.014, 0.14, 1.3], "600 K": [0.0012, 0.012, 0.12, 1.1], "900 K": [0.001, 0.01, 0.1, 1.0]}}, "fermi_level_below_the_valence_band_top_eV": {"300 K": [-0.18, -0.13, -0.07, 0.0], "600 K": [-0.42, -0.3, -0.18, -0.06], "900 K": [-0.67, -0.49, -0.31, -0.13]}, "conductivity_mass_in_electron_masses": {"300 K": [11, 11, 11, 12], "600 K": [15, 15, 16, 16], "900 K": [19, 19, 19, 20]}, "seebeck_mass_in_electron_masses": {"300 K": [9.8, 9.8, 9.7, 9.3], "600 K": [8.0, 8.0, 8.0, 7.8], "900 K": [6.7, 6.7, 6.7, 6.6]}, "highest_power_factor_over_relaxation_time_1e10_W_per_m_K2_s": {"300 K": 9.1, "600 K": 11, "900 K": 12}, "doping_at_that_power_factor_per_cm3": {"300 K": 1e+21, "600 K": 1e+21, "900 K": 1e+21}, "seebeck_coefficient_at_that_power_factor_microvolt_per_K": {"300 K": 197, "600 K": 257, "900 K": 286}, "gap_of_these_bands_eV": 5.14}, "ground_state": {"method": "r²SCAN", "program": "dft", "energy_above_hull_meV_per_atom": 0, "magnetic_order": "none"}, "notes_on_the_results": {"notes": ["The holes are so heavy that they may hop rather than move in bands, which the calculation assumes.", "The bands are r²SCAN's, corrected by a fit to HSE06's own levels at 40 k-points. Near the edges the fit misses a point that is left out of it by about 3 meV, on average.", "The bands have a gap of 5.14 eV, against a gap of 4.06 eV in r²SCAN with spin–orbit coupling.", "Within 0.3 eV of their top, the valence bands have maxima at a point near k = (−0.63, 0.47, 0.4) (2 valleys), at the zone-boundary point k = (−0.5, 0.5, 0.5) (one valley, 0.06 eV lower), at the zone-boundary point k = (0, 0.5, 0) (one valley, 0.07 eV lower), at a point near k = (−0.52, 0.48, 0.18) (2 valleys, 0.10 eV lower) and further off at other points. Here k is in the reciprocal axes of the conventional cell. Valleys with a barrier of under 15 meV between them count as one.", "The highest power factor is sought among the dopings of 10¹⁷ to 10²¹ per cm³ that give the coefficient the carriers' own sign, and leave the Fermi level within 0.5 eV of the gap. At 300, 600 and 900 K it is still rising at one of those limits."]}, "run_times": {"this_property": ["r²SCAN+SOC single point with band energies, 4 runs (24 atoms, 36 k-points): from 19 s (bands at 10 k-points) to 70 s (bands at 76 k-points) on 16 vCPUs (Intel Xeon), summing to 2.9 min.", "Gaussian-process model of a hybrid's correction to the bands, 3 runs: 1 to 2 s each on 4 vCPUs (AMD EPYC), summing to 5 s.", "HSE06+SOC single point with band energies, 3 runs (24 atoms, 18 k-points, light settings): from 1.9 min to 2.3 min (both of those: bands at 9 k-points) on 32 vCPUs (Intel Xeon), summing to 6.1 min.", "BoltzTraP2, band interpolation and Boltzmann transport (24 atoms, 25 bands, 110 irreducible k-points): 6 s on 4 vCPUs (AMD EPYC).", "BoltzTraP2, band interpolation and search for valleys (24 atoms, 25 bands, 110 irreducible k-points): 3 s on 4 vCPUs (AMD EPYC).", "Together these used 4.1 vCPU-hours."]}}